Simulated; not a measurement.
{"material": "amorphous Al₀.₆La₀.₄O₁.₅ on 4H-SiC", "family": "amorphous insulators on GaN and silicon carbide", "design": {"channel": "4H-SiC", "host": "Al", "guest": "La", "share": 0.4, "nitrogen": 0}, "what": "band alignment of amorphous Al₀.₆La₀.₄O₁.₅ on 4H-SiC(0001)", "method": "The line-up is the mean of 10 stacks in r²SCAN, and the insulator's edges are the median of 6 vibrating cells in dielectric-dependent PBE0. All were quenched with the learned potential PET-MAD. The channel's edges are HSE06's, with spin–orbit coupling. The code is our DFT code, but for the channel's lattice and spin–orbit shift and the permittivity, which are VASP's. The interfaces are abrupt, with no interlayer. A stack has a gap if r²SCAN gives it over 0.3 eV at its one k-point. The others are averaged in, and the barriers are unsound if they are the majority. The optical permittivity is from r²SCAN in VASP.", "check_against_measurements": {"summary": "Barriers for holes were compared with 18 photoemission values from three groups, mostly of simple oxides on GaN. A change of insulator within one group's values was 0.63 eV off, against 1.03 eV for predicting no change, but among the metal oxides alone it was hardly better than predicting no change. Barriers for electrons failed the same check (1.6 eV off, no better than no change), and oxynitrides, the interface's own dipole and the other properties are unchecked.", "properties": {"barrier for holes": {"bar": "missed, with an error in a change of 0.63 eV, where 0.5 was allowed and predicting no change gives 1.03", "least_change_taken_as_resolved": "0.65 eV"}}, "failed": {"barrier for electrons": "an error in a change of 1.63 eV, against a bar of 0.50 and 1.60 for predicting no change"}}, "known_limit": "Against 12 measured cases on GaN and SiC, ten of this method's conduction edges were within about 0.8 eV, as often high as low. MgO's was about 3 eV too low, and that of an oxide of Al and Ti 1.5 eV too high. So a change in the barrier for electrons between insulators was no better than predicting none.", "caveats": ["By our own rule, a cell is partly crystallised if its cations' strongest Bragg peak is over half a perfect crystal's. Glassy ones have 0.15 to 0.4 of it, and some lie between.", "The hybrid's gaps of these glasses can miss those of real films by about 2 eV either way. Silica's is 9.9 eV against a measured 8.9 (Afanas'ev and Stesmans, 2000), and MgO's barriers on GaN are 2.3 eV for holes and 0.1 for electrons, against a measured 1.2 and 2.8 (Supardan and colleagues, 2019)."], "against_photoemission": "This very pair wasn't compared. In the check's Al₂O₃ on 4H-SiC, the insulator's conduction edge over the channel's valence edge is 0.82 eV below one group's measured value, and the barrier for holes is 0.71 eV above one group's measured value. This design may miss by another amount.", "percent_of_stacks_with_a_gap": 100.0, "channel_gap_ev": 3.137, "values": {"electron_barrier_ev": 1.008, "hole_barrier_ev": 2.179, "insulator_gap_ev": 6.324, "density_g_cm3": 4.469, "optical_permittivity": 3.275}, "standard_errors_of_sampling": {"electron_barrier_ev": 0.145, "hole_barrier_ev": 0.139, "insulator_gap_ev": 0.078, "density_g_cm3": 0.034, "optical_permittivity": 0.022}, "partly_crystallised_but_counted_with_the_rest": {"stacks": "0 of 10", "cells_of_the_glass": "0 of 6"}, "definitions": "The barrier for holes is the channel's valence edge less the insulator's, and that for electrons is the insulator's conduction edge less the channel's. By our own rule, the glass's valence edge passes over one filled level for every 20 anions, which in oxides usually puts it 0.2 to 0.7 eV under the highest, and with nitrogen can put it further. Its conduction edge passes over up to as many empty levels that are spread over fewer than ten atoms.", "run_times": ["r²SCAN and HSE06 on the channel's crystal in our DFT code (8 atoms): 8 s on 16 vCPUs (Intel Xeon).", "melt, quench and vibrations of the glass with PET-MAD, 6 runs (105 atoms): 1,071 to 1,302 s each on 4 vCPUs (Intel Xeon).", "r²SCAN relaxation of the glass in our DFT code, 6 runs (105 atoms): 210 to 512 s each on 16 vCPUs (AMD EPYC, Intel Xeon).", "levels of the glass in our DFT code, once with HSE06 and twice with dielectric-dependent PBE0, 6 runs (105 atoms): 208 to 375 s each on 16 vCPUs (AMD EPYC).", "melt and quench of the insulator on the channel with PET-MAD, 10 runs (280 atoms): 1,265 to 1,733 s each on 16 vCPUs (AMD EPYC).", "r²SCAN relaxation of the stack in our DFT code, 10 runs (376 atoms): 306 to 637 s each on 16 vCPUs (Intel Xeon)."]}